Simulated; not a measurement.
{"formula": "NiRh2Ir8", "space_group": "C2/m", "property": "orbital make-up of the electronic states", "method": {"name": "r²SCAN, with Löwdin's projections of the states", "program": "our DFT code", "known_error": "In our tests on 61 crystals, our DFT code and VASP agreed within 0.05 eV on a centre and 1 point on a share nine times in ten, but another choice of orbitals often changes a share by 10 to 60% of itself, and typically moves a centre by 0.1 eV, or by 0.3 for an early metal's d and 0.7 for a metal's p."}, "notes": ["Our DFT code projects the states on free atoms' orbitals, made orthogonal by Löwdin's method, and our own script averages over energy, so counts and shares are approximate.", "A shell's centre is the mean energy of the middle 80% of its filled states, over all its element's atoms, and its marks are the means around their 10% and 90% points. Its count includes its share of the bonds, so a formally empty shell has one too.", "Energies are from the Fermi level, and states are counted down to −12 eV. A shell may have gaps between its marks, so its centre is a mean and needn't be a level. Weight in a distant band can pull a mark far out, and the centre too.", "Densities of states are of both spins, and are converged to about 5%, except beside narrow peaks and in dips. Those at the Fermi level are averaged over about 0.1 eV, so beside a steep edge they take in its tail.", "The rest of the states lies in shells that aren't named, such as most elements' outer s, or in no orbital, as between the atoms. Most metals' empty p shells aren't projected on, so their neighbours' counts and shares take in part of that weight.", "These states are calculated without spin–orbit coupling, which would split Ir 5d."], "caution": "The crystal's structure or ground state is in some doubt; see the notes after the results.", "structure": {"cell": {"a": 13.743, "b": 3.805, "c": 6.03, "beta": 105.24}, "sites": [["Ni", "2a", 0, 0, 0], ["Rh", "4i", 0.2707, 0, 0.3599], ["Ir", "4i", 0.0901, 0, 0.4575], ["Ir", "4i", 0.1806, 0, 0.9055], ["Ir", "4i", 0.3647, 0, 0.82], ["Ir", "4i", 0.4556, 0, 0.2697]], "relaxed_in": "r²SCAN", "starting_structure": "a calculated one from the Alexandria database"}, "values": {"filled_shells": {"Ni 3d": {"electrons_per_atom": 8.8, "centre_eV": -2.12, "lower_mark_eV": -4.3, "upper_mark_eV": -0.6}, "Rh 4d": {"electrons_per_atom": 8.2, "centre_eV": -3.44, "lower_mark_eV": -6.4, "upper_mark_eV": -0.9}, "Ir 5d": {"electrons_per_atom": 7.8, "centre_eV": -3.89, "lower_mark_eV": -6.7, "upper_mark_eV": -0.9}}, "states_at_the_fermi_level_per_eV_per_atom": 0.99, "mean_states_per_eV_per_atom_in_ranges_from_the_fermi_level": {"−1.5 to 0 eV": 1.05, "−0.3 to 0 eV": 0.98, "0 to 0.3 eV": 1.09, "0 to 1.5 eV": 1.03}, "shares_at_the_fermi_level_percent": {"Ir 5d": 65, "Rh 4d": 19, "Ni 3d": 11, "the rest": 5}, "states_at_the_fermi_level_per_eV_per_atom_of_its_element": {"Ni 3d": 1.18, "Rh 4d": 1.05, "Ir 5d": 0.88}}, "ground_state": {"method": "r²SCAN", "program": "our DFT code", "energy_above_hull_meV_per_atom": 20, "magnetic_order": "antiferromagnetic", "kind_of_order_is_decided_in_this_method": false}, "notes_on_the_results": {"notes": ["Within 1.5 eV of the Fermi level the density of states, per eV and atom and averaged over about 0.1 eV, is highest (1.40) at the lower end of that range. Within 1.5 eV of the Fermi level it is lowest (0.47) at the upper end of that range.", "The remaining notes are on the crystal's structure and ground state.", "The magnetic order is undecided, since the lowest states are too close to rank with confidence. Only some starts reach its moments, and DFT often gives such a metal moments that the real one lacks, so this one's may not be real.", "Spin–orbit coupling takes the ground state's largest spin moment from 0.38 to 0.10 μB."]}, "run_times": {"this_property": ["Our DFT code, r²SCAN single point with density of states (22 atoms, 10×10×10 k-mesh, 18×18×18 k-mesh for the density of states, spin-polarised): 24 min on 16 vCPUs (Intel Xeon)."]}}